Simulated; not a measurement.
{"formula": "NaCaCuF6", "space_group": "P-31c", "property": "band gap", "method": {"name": "HSE06, without phonons or spin–orbit coupling", "program": "dft", "known_error": "In our tests on 44 magnetic insulators of 3d metals, HSE06 missed the measured gap, mostly an edge of absorption, by 0.7 eV on average, and was usually too wide."}, "notes": ["The least direct gap is taken within one spin.", "HSE06's band edges were sought on its k-mesh, at points where the ground state's bands lie at or near their edges, and where its own levels pointed to a narrower gap. So a place that symmetry doesn't fix is usually taken from those bands, and is only rough.", "Excitations within a partly filled d shell can absorb light far below this gap.", "Coordinates of k are in the reciprocal axes of the conventional cell.", "The remaining notes are on the crystal's structure and ground state.", "r²SCAN can choose the wrong magnetic order, or give one to a crystal that really has none."], "caution": "The crystal's structure or ground state is in some doubt; see the notes after the results.", "structure": {"cell": {"a": 5.546, "c": 9.048}, "sites": [["Na", "2b", 0, 0, 0], ["Ca", "2c", "1/3", "2/3", 0.25], ["Cu", "2d", "2/3", "1/3", 0.25], ["F", "12i", 0.0496, 0.3817, 0.634]], "relaxed_in": "r²SCAN", "starting_structure": "a calculated one from the Alexandria database"}, "values": {"band_gap_eV": 4.18, "gap_type": "indirect", "valence_top_at": "Γ", "conduction_bottom_at": "near k = (0.67, −0.33, 0.31)", "least_direct_gap_eV": 4.29, "least_direct_gap_at": "Γ"}, "ground_state": {"method": "r²SCAN", "program": "dft", "energy_above_hull_meV_per_atom": 33, "band_gap_eV": 2.21, "magnetic_order": "ferromagnetic", "kind_of_order_is_decided_in_this_method": false}, "notes_on_the_results": {"notes": ["Both edges belong to the minority spin.", "The remaining notes are on the crystal's structure and ground state.", "The magnetic order is undecided, since the lowest states are too close to rank with confidence.", "The gap depends on the order: in r²SCAN and on the same k-points, another state, with opposed spins and no net moment, has a gap that is 0.06 eV wider."]}, "run_times": {"this_property": ["HSE06 single point with band energies (18 atoms, 48 k-points, bands at 5 k-points, spin-polarised): 99 s on 16 vCPUs (Intel Xeon)."]}}